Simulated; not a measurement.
{"formula": "TiW3", "space_group": "Fm-3m", "property": "surface energy and work function", "of": {"face": "(1 1 0)", "termination": "TiW3, with TiW3 at 2.23 Å beneath it as cut"}, "method": {"name": "r²SCAN on a slab", "program": "dft", "known_error": "In our r²SCAN tests, work functions were 0.2 eV too low on average and up to 0.7 (37 faces of 16 crystals), and five elements' mean surface energies within 21% of measurement; compounds' are untested."}, "notes": ["The surface stress is rough: in our test on one face of a metal, it went from 0.8 to 1.9 N/m with the mesh and the thickness.", "The cut breaks 28.3 Ti–W (2.74 to 3.16 Å) and 28.3 W–W (2.74 to 3.16 Å) bonds per nm², for the two new faces together.", "The slab is bare and stoichiometric. A learned potential (PET-OMat) chose its cut and starting positions, from which r²SCAN relaxed it. A reconstruction may have been missed, and no other thickness was tried.", "The values leave out spin–orbit coupling."], "caution": "The crystal's structure or ground state is in some doubt; see the notes after the results.", "structure": {"cell": {"a": 6.32}, "sites": [["Ti", "4a", 0, 0, 0], ["W", "4b", 0.5, 0.5, 0.5], ["W", "8c", 0.25, 0.25, 0.25]], "relaxed_in": "r²SCAN", "starting_structure": "an ordered model of a disordered alloy, made by putting other elements into a structure from the Materials Project or the Crystallography Open Database and relaxing it with the learned potential PET-OMat", "slab": {"atoms": 28, "thickness_A": 15.6, "surface_cell": {"a": 4.47, "b": 6.32, "gamma": 90.0}}}, "values": {"surface_energy_J_per_m2": 3.04, "work_function_eV": 4.79, "tensile_surface_stress_averaged_over_directions_N_per_m": 4.2, "outer_atoms_move_out_from_slab_middle_A": {"Ti": 0.05, "W": -0.08}}, "ground_state": {"method": "r²SCAN", "program": "dft", "energy_above_hull_meV_per_atom": 35, "magnetic_order": "none"}, "notes_on_the_results": {"notes": ["The remaining notes are on the crystal's structure and ground state.", "Another structure of this formula, one built by analogy with a form of TiMo₃, in space group Immm, lies 12 meV per atom below the crystal."]}, "run_times": {"this_property": ["The learned potential PET-OMat, first guess at the structure, which DFT may not use (4 atoms): 12 s on 4 vCPUs (AMD EPYC).", "The learned potential PET-OMat, screening and relaxations of candidate slabs, 3 runs (at most 112 atoms): from 23 s (1 face) to 57 s (8 faces) on 16 vCPUs, summing to 1.8 min.", "r²SCAN relaxation in a fixed cell, 4 runs (cell with vacuum): from 14 s (16 atoms, 81 k-points, 5 steps) to 40 s (28 atoms, 54 k-points, 7 steps) on 16 vCPUs (AMD EPYC), summing to 1.9 min.", "r²SCAN single point, 5 runs: from 14 s (16 atoms, 169 k-points, cell with vacuum) to 34 s (28 atoms, 117 k-points, cell with vacuum) on 16 vCPUs (AMD EPYC), summing to 2.0 min.", "r²SCAN single point, 3 runs (4 atoms): from 24 s (3,042 k-points) to 50 s (3,510 k-points) on 4 vCPUs (AMD EPYC), summing to 1.7 min.", "Together these used 98 vCPU-minutes.", "These runs were for 4 cuts of its faces together."]}}